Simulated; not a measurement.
{"formula": "NbV2Sb", "space_group": "Ama2", "property": "plasma frequency and Fermi velocity", "method": {"name": "r²SCAN", "program": "The DFT code and BoltzTraP2 26.3.1", "known_error": "In our tests on 28 metals, its plasma frequencies missed the measured ones by 13% in the median and were mostly too high, most of all in the magnets Fe and FeSn, at 1.7 and 2.6 times the measured."}, "notes": ["BoltzTraP2 interpolated the bands from 9141 irreducible k-points. The sums over the Fermi surface are at 300 K, without spin–orbit coupling. The plasma frequency is Drude's, unscreened. All electrons are taken to have one mean free path λ, which isn't calculated. Correlations that make electrons heavier are left out.", "These are the figures of the magnetic order that is given, and can change much with that order."], "caution": "The crystal's structure or ground state is in some doubt; see the notes after the results.", "structure": {"cell": {"a": 5.037, "b": 7.113, "c": 7.182}, "sites": [["Nb", "4b", 0.25, 0.1239, 0], ["V", "4a", 0, 0, 0.3652], ["V", "4b", 0.25, 0.3702, 0.2532], ["Sb", "4b", 0.25, 0.2369, 0.6216]], "relaxed_in": "r²SCAN", "starting_structure": "a calculated one from the Open Quantum Materials Database"}, "values": {"plasma_frequency_eV": 1.63, "rms_fermi_velocity_1e5_m_per_s": 2.05, "resistivity_times_mean_free_path_1e-16_ohm_m2": 41.0, "lowest_plasma_frequency_eV": 1.59, "highest_plasma_frequency_eV": 1.7, "resistivity_times_mean_free_path_along_best_axis_1e-16_ohm_m2": 38.3, "resistivity_times_mean_free_path_along_worst_axis_1e-16_ohm_m2": 42.6}, "ground_state": {"method": "r²SCAN", "program": "dft", "energy_above_hull_meV_per_atom": 48, "magnetic_order": "antiferromagnetic", "kind_of_order_is_decided_in_this_method": false}, "notes_on_the_results": {"notes": ["The plasma frequency is 1.70 eV along b, 1.61 along a and 1.59 along c, with a root mean square of 1.63. On their own k-mesh, these sums have 0.39 states per eV and atom at the Fermi level.", "The resistivity times λ is 38.3 × 10⁻¹⁶ Ω m² along b, 42.3 along a and 42.6 along c, with a harmonic mean of 41.0.", "The remaining notes are on the crystal's structure and ground state.", "The magnetic order is undecided, since the lowest states are too close to rank with confidence. DFT often gives a metal weak moments that the real one lacks, so this one's may not be real."]}, "run_times": {"this_property": ["r²SCAN single point with band energies, 22 runs (8 atoms, 700 k-points, spin-polarised): from 45 s (bands at 171 k-points) to 92 s (bands at 914 k-points) on 16 vCPUs, summing to 26 min.", "BoltzTraP2, band interpolation and Boltzmann transport, 3 runs (8 atoms, 18 bands): from 7 s (171 irreducible k-points) to 14 s (1,117 irreducible k-points) on 4 vCPUs (AMD EPYC), summing to 28 s.", "BoltzTraP2, band interpolation and Boltzmann transport, 2 runs (8 atoms, 18 bands): 28 s (3,173 irreducible k-points) and 4.0 min (9,141 irreducible k-points) on 32 vCPUs (AMD EPYC).", "Together these used 9.4 vCPU-hours."]}}